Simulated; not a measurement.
{"formula": "BeSnAsP", "space_group": "Cc", "property": "Bader charges", "method": {"name": "r²SCAN, with Bader's analysis of the density", "program": "our DFT code", "known_error": "In our tests on over 100 crystals, our DFT code's and VASP's mean charges of an element differed by 0.01 e in the median, and by about 0.3 e at most, in perchlorates, where our DFT code's match a calculation with all the electrons."}, "notes": ["A Bader charge is not an oxidation state: in a salt it's usually smaller, and in an alloy it also counts how the atoms share the space.", "Our own script averages the atoms' charges, and gives any maximum of the density on a bond between two like atoms of a non-metal or metalloid to those atoms.", "The values leave out spin–orbit coupling."], "structure": {"cell": {"a": 7.8, "b": 7.793, "c": 6.754, "beta": 125}, "sites": [["Be", "4a", 0, 0.1161, 0], ["Sn", "4a", 0.0118, 0.3711, 0.4994], ["As", "4a", 0.354, 0.152, 0.2493], ["P", "4a", 0.406, 0.4002, 0.7498]], "relaxed_in": "r²SCAN", "starting_structure": "a calculated one from the Open Quantum Materials Database"}, "values": {"mean_charges_e": {"Be": 1.59, "Sn": 0.91, "As": -1.15, "P": -1.34}, "mean_basin_volumes_Å3": {"Be": 2.5, "Sn": 22.5, "As": 30.3, "P": 28.8}}, "ground_state": {"method": "r²SCAN", "program": "our DFT code", "energy_above_hull_meV_per_atom": 5, "magnetic_order": "none"}, "notes_on_the_results": {"notes": ["The remaining notes are on the crystal's structure and ground state.", "At its size, the gap in r²SCAN is typically 20 to 40% too narrow, by our tests, and can be under half the real one."]}, "run_times": {"this_property": ["Our DFT code, r²SCAN single point with Bader charges (8 atoms, 245 k-points): 32 s on 4 vCPUs (AMD EPYC)."]}}